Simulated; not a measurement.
{"formula": "La8CoRhAu2", "space_group": "P2/m", "property": "orbital make-up of the electronic states", "method": {"name": "r²SCAN, with Löwdin's projections of the states", "program": "our DFT code", "known_error": "In our tests on 61 crystals, our DFT code and VASP agreed within 0.05 eV on a centre and 1 point on a share nine times in ten, but another choice of orbitals often changes a share by 10 to 60% of itself, and typically moves a centre by 0.1 eV, or by 0.3 for an early metal's d and 0.7 for a metal's p."}, "notes": ["Our DFT code projects the states on free atoms' orbitals, made orthogonal by Löwdin's method, and our own script averages over energy, so counts and shares are approximate.", "A shell's centre is the mean energy of the middle 80% of its filled states, over all its element's atoms, and its marks are the means around their 10% and 90% points. Its count includes its share of the bonds, so a formally empty shell has one too.", "Energies are from the Fermi level, and states are counted down to −12 eV, or −17 for La 5d. A shell may have gaps between its marks, so its centre is a mean and needn't be a level. Weight in a distant band can pull a mark far out, and the centre too.", "Densities of states are of both spins, and are converged to about 5%, except beside narrow peaks and in dips. Those at the Fermi level are averaged over about 0.1 eV, so beside a steep edge they take in its tail.", "The rest of the states lies in shells that aren't named, such as most elements' outer s, or in no orbital, as between the atoms. Most metals' empty p shells aren't projected on, so their neighbours' counts and shares take in part of that weight.", "The d shell of La is wide enough to take in part of the neighbours' states, so its weight in the filled states and at the Fermi level can be too high.", "The f shell of La is empty in the free atom, so its count is mixed in from other states, and its weight in the filled states and at the Fermi level depends much on the projection.", "These states are calculated without spin–orbit coupling, which would split Au 5d.", "The remaining notes are on the crystal's structure and ground state.", "r²SCAN puts the magnetic metals Cr, Fe and Co too low in energy beside many of their compounds, so one that has been made can seem unstable, most of all where that element is among its competing phases."], "caution": "The crystal's structure or ground state is in some doubt; see the notes after the results.", "structure": {"cell": {"a": 5.576, "b": 9.692, "c": 7.796, "beta": 115.92}, "sites": [["La", "2m", 0.2005, 0, 0.7733], ["La", "2n", 0.2241, 0.5, 0.7609], ["La", "4o", 0.2932, 0.2458, 0.2272], ["Co", "1a", 0, 0, 0], ["Rh", "1b", 0, 0.5, 0], ["Au", "2k", 0, 0.2494, 0.5]], "relaxed_in": "r²SCAN", "starting_structure": "a calculated one from the Alexandria database"}, "values": {"filled_shells": {"La 5d": {"electrons_per_atom": 2.2, "centre_eV": -1.43, "lower_mark_eV": -4.1, "upper_mark_eV": -0.2}, "La 4f": {"electrons_per_atom": 0.2, "centre_eV": -1.58, "lower_mark_eV": -4.3, "upper_mark_eV": -0.1}, "Co 3d": {"electrons_per_atom": 7.9, "centre_eV": -1.81, "lower_mark_eV": -2.2, "upper_mark_eV": -1.2}, "Rh 4d": {"electrons_per_atom": 8.2, "centre_eV": -2.88, "lower_mark_eV": -3.2, "upper_mark_eV": -2.3}, "Au 5d": {"electrons_per_atom": 9.5, "centre_eV": -5.12, "lower_mark_eV": -5.3, "upper_mark_eV": -5.0}}, "states_at_the_fermi_level_per_eV_per_atom": 1.09, "mean_states_per_eV_per_atom_in_ranges_from_the_fermi_level": {"−1.5 to 0 eV": 0.92, "−0.3 to 0 eV": 1.11, "0 to 0.3 eV": 1.02, "0 to 1.5 eV": 1.3}, "shares_at_the_fermi_level_percent": {"La 5d": 73, "La 4f": 7, "Co 3d": 2, "Rh 4d": 1, "Au 5d": 1, "the rest": 16}, "states_at_the_fermi_level_per_eV_per_atom_of_its_element": {"La 5d": 1.19, "La 4f": 0.12, "Co 3d": 0.31, "Rh 4d": 0.16, "Au 5d": 0.074}}, "ground_state": {"method": "r²SCAN", "program": "our DFT code", "energy_above_hull_meV_per_atom": 89, "magnetic_order": "none"}, "notes_on_the_results": {"notes": ["Within 1.5 eV of the Fermi level the density of states, per eV and atom and averaged over about 0.1 eV, is highest (1.93) at the upper end of that range. Within 1.5 eV of the Fermi level it is lowest (0.70) at −1.15 eV.", "The remaining notes are on the crystal's structure and ground state.", "The crystal's relaxation moved far from the starting structure."]}, "run_times": {"this_property": ["Our DFT code, r²SCAN single point with density of states (12 atoms, 140 k-points, 910-point k-mesh for the density of states): 59 s on 16 vCPUs (AMD EPYC)."]}}